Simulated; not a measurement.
{"formula": "Am2Bi", "space_group": "I4/mmm", "property": "magnetic ground state among collinear orders", "method": {"name": "r²SCAN+rVV10", "program": "dft", "known_error": "On compounds of Ce, Yb and the actinides in our tests, it told rightly whether a magnet has a net moment or is an antiferromagnet in 29 of 41, and gave moments to 30 of 43 that have no magnetic order."}, "notes": ["The moments are spins alone, and a site's is that within a sphere whose radius is about 0.4 of its atom's shortest bond.", "A label such as Am1 counts that element's sites, in the structure's order.", "The values with spin–orbit coupling rest on a further run, with no atom moved and the spins started along c. All the others leave it out.", "The polarisation is averaged over about 0.1 eV.", "Nearly all the compounds of Am from which the hull is built are copies of like elements' compounds, so a missing competing phase is likelier than usual.", "A partly filled 5f shell has several states in r²SCAN, and a calculation can end in one that is up to 0.1 eV per atom above the lowest, with another gap and another ranking of the magnetic orders. In our tests, r²SCAN's volumes for metals with moments on americium ran from 4 to 15% too large. In our tests against measurement, r²SCAN bound trivalent americium too weakly, by about 0.8 eV for each Am atom, and tetravalent by 0.4. So it can make americium divalent where it really isn't.", "The moments on americium are the spins alone, without the orbital moment. In trivalent americium, the usual kind, the orbital moment cancels the spin, so americium may really have no moment.", "DFT can miss strong correlation in the 5f bands of americium, so the real states at the Fermi level may be quite different.", "r²SCAN+rVV10 can give a metal moments that are too large, or that the real one lacks, and can choose the wrong order."], "caution": "Some of these results are doubtful; see the notes after them.", "structure": {"cell": {"a": 4.714, "c": 17.371}, "sites": [["Am", "4c", 0, 0.5, 0], ["Am", "4e", 0, 0, 0.1717], ["Bi", "4e", 0, 0, 0.36]], "relaxed_in": "r²SCAN+rVV10", "starting_structure": "a guess, made by putting other elements into another crystal's structure, with its cell estimated from like compounds, by learned potentials and a fit to DFT's volumes"}, "values": {"magnetic_order": "ferromagnetic", "kind_of_order_is_decided_in_this_method": true, "net_moment_μB_per_formula_unit": 14.63, "magnetisation_T": 1.77, "site_moments_μB": {"Am1": 6.87, "Am2": 6.69, "Bi": -0.15}, "spin_polarisation_at_fermi_level_percent": 76, "with_spin_orbit": {"sizes_of_spin_moments_μB": {"Am": {"from": 6.49, "to": 6.66}, "Bi": 0.15}, "net_spin_moment_μB_per_formula_unit": 14.29}, "without_it_on_the_same_k_points": {"sizes_of_spin_moments_μB": {"Am": {"from": 6.69, "to": 6.85}, "Bi": 0.15}, "net_spin_moment_μB_per_formula_unit": 14.57}, "list_of_orders": [{"order": "parallel spins", "energy_meV_per_magnetic_atom": 0}, {"order": "spins opposed in none of the Am1–Am1 pairs at 3.33 Å, none of the Am1–Am2 pairs at 3.80 Å and all of the Am2–Am2 pairs at 4.30 Å", "energy_meV_per_magnetic_atom": 30}, {"order": "spins opposed in none of the Am1–Am1 pairs at 3.33 Å, half of the Am1–Am2 pairs at 3.80 Å and half of the Am2–Am2 pairs at 4.30 Å", "energy_meV_per_magnetic_atom": 61}, {"order": "spins opposed in all of the Am1–Am1 pairs at 3.33 Å, half of the Am1–Am2 pairs at 3.80 Å and none of the Am2–Am2 pairs at 4.30 Å", "energy_meV_per_magnetic_atom": 117}]}, "ground_state": {"method": "r²SCAN+rVV10", "program": "dft", "energy_above_hull_meV_per_atom": 0}, "notes_on_the_results": {"notes": ["By their coarse meshes of k-points, the list's energies can be several meV off.", "This is the lowest state found from 12 collinear starts. The list's distances and energies, per Am, are from rougher runs with fewer k-points, on the structure relaxed from parallel spins. With the two compared states relaxed and with the full k-points, the best other state lies 29 meV per Am higher. The list leaves out further states, from +85 up.", "Spin–orbit coupling takes the ground state's density of states at the Fermi level from 0.55 to 0.99 per eV per atom. So large a change may come from a sharp peak, and is then unreliable."]}}